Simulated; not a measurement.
{"formula": "Ba2OS", "space_group": "Pmn2_1", "property": "relaxed structure and formation energy", "method": {"name": "r²SCAN+rVV10", "program": "dft", "known_error": "On compounds with a large volume per atom in our tests, it missed measured formation enthalpies by 0.06 eV per atom and volumes by 1.7% on average. Its competing phases and elements may have used any of our builds. Put on one zero, their energies agreed within 0.13 meV per atom in nine of ten, but about one magnetic run in fifty ended in another state."}, "notes": ["A learned potential took the relaxation's first steps, and DFT finished it. No distortion of lower symmetry was looked for, except any that an order of spins or orbitals brings, so the crystal may be unstable against one.", "The hull is built from a list of measured and predicted phases of these elements, in the same method. Most of those were relaxed by a learned potential and then loosely by DFT, which in a few left the potential's cell as it was.", "A label such as Ba1 counts that element's sites, in the structure's order.", "The formation energy is relative to bcc Ba, O₂ molecules and orthorhombic S₈.", "The gap in r²SCAN+rVV10 is typically 20 to 30% too narrow, by our tests."], "structure": {"cell": {"a": 4.083, "b": 8.37, "c": 6.304}, "sites": [["Ba", "2a", 0, 0.0867, 0], ["Ba", "2a", 0, 0.6505, 0.0547], ["O", "2a", 0, 0.1193, 0.5964], ["S", "2a", 0, 0.6364, 0.5616]], "relaxed_in": "r²SCAN+rVV10", "before_relaxation": {"source": "a calculated one from the Open Quantum Materials Database", "space_group": "Pmn2_1", "cell": {"a": 4.121, "b": 8.386, "c": 6.417}, "sites": [["Ba", "2a", 0, 0.0881, 0], ["Ba", "2a", 0, 0.6477, 0.0573], ["O", "2a", 0, 0.1218, 0.5982], ["S", "2a", 0, 0.6376, 0.5672]]}}, "values": {"formation_energy_eV_per_atom": -2.562, "energy_above_hull_meV_per_atom": 78, "cohesive_energy_eV_per_atom": 5.16, "band_gap_eV": 2.55, "gap_is_direct": true, "least_direct_gap_eV": 2.55, "density_g_per_cm3": 4.97, "volume_Å3_per_atom": 26.93, "magnetic_order": "none", "dimensions_of_bonding": 3, "is_polar": true, "nearest_neighbours_Å": {"Ba–O": 2.56, "Ba–S": 3.11}, "neighbours": {"Ba1": "3 O (1 at 2.56 and 2 at 2.74 Å) and 2 S at 3.11 Å [BaO₃S₂ square pyramid]", "Ba2": "2 O at 2.82 Å (93° apart) and 4 S (1 at 3.11, 2 at 3.15 and 1 at 3.20 Å) [BaO₂S₄ octahedron, angles 81 to 97°]", "O": "5 Ba (1 at 2.56, 2 at 2.74 and 2 at 2.82 Å)", "S": "6 Ba (3 at 3.11, 2 at 3.15 and 1 at 3.20 Å)"}, "shortest_distances_of_other_pairs_Å": {"Ba–Ba": 3.67}, "lowest_mixture_of_other_formulas": [{"formula": "BaO", "space_group": "Fm-3m", "share_of_atoms": 0.5, "formation_energy_eV_per_atom": -2.831, "structure_is_from": "the Materials Project"}, {"formula": "BaS", "space_group": "Fm-3m", "share_of_atoms": 0.5, "formation_energy_eV_per_atom": -2.448, "structure_is_from": "the Materials Project"}], "energy_above_that_mixture_meV_per_atom": 78}, "notes_on_the_results": {"notes": ["Through its 3 O and 2 S, Ba1 shares edges with 6 Ba, and corners with 10 Ba (Ba–O/S–Ba 96 to 172°). Through its 2 O and 4 S, Ba2 shares edges with 10 Ba, and corners with 8 Ba (Ba–S/O–Ba 96 to 176°).", "Another structure of this formula, one built by analogy with a form of Ba₂OTe, in space group P4/nmm, lies 19 meV per atom above the crystal.", "No moments survive from a start with parallel spins.", "The band gap is direct, at Γ."]}, "run_times": {"relaxation_and_ground_state": ["The learned potential PET-MAD, first guess at the structure, which DFT may not use (8 atoms): 13 s on 4 vCPUs (AMD EPYC).", "r²SCAN+rVV10 single point, 2 runs (8 atoms): 15 s (200 k-points) and 16 s (54 k-points, spin-polarised) on 4 vCPUs (AMD EPYC).", "r²SCAN+rVV10 relaxation (8 atoms, 54 k-points, 5 steps): 14 s on 4 vCPUs (AMD EPYC).", "r²SCAN+rVV10 single point with band energies (8 atoms, 54 k-points, bands at 84 k-points): 9 s on 16 vCPUs (AMD EPYC).", "r²SCAN+rVV10 single point with band energies (8 atoms, 54 k-points, bands at 4 k-points): 10 s on 4 vCPUs (AMD EPYC).", "Together these used 6.9 vCPU-minutes."]}}